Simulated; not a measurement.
{"formula": "Ba3IrO6", "space_group": "C2/m", "property": "magnetic ground state among collinear orders", "method": {"name": "r²SCAN", "program": "dft", "known_error": "On insulators without a U in our tests, it told rightly whether a magnet has a net moment or is an antiferromagnet in 124 of 135, missed measured ordered moments by 0.4 μB on average, and gave an order to 9 of 22 that really have none."}, "notes": ["The moments are spins alone, and a site's is that within a sphere whose radius is about 0.4 of its atom's shortest bond. That holds only a third to three quarters of a 4d or 5d ion's spin.", "A label such as O1 counts that element's sites, in the structure's order.", "The values with spin–orbit coupling rest on a further run, with no atom moved and the spins started along c. All the others leave it out.", "With spin–orbit coupling a gap in r²SCAN is usually too narrow, so it needn't be nearer the real one than the gap without.", "The magnetic orders were compared without spin–orbit coupling, which is strong on Ir, and can change which is lowest."], "caution": "Some of these results are doubtful; see the notes after them.", "structure": {"cell": {"a": 10.491, "b": 6.074, "c": 6.325, "beta": 123.43}, "sites": [["Ba", "2a", 0, 0, 0], ["Ba", "4i", 0.2413, 0, 0.727], ["Ir", "2d", 0, 0.5, 0.5], ["O", "4i", 0.2924, 0, 0.2045], ["O", "8j", 0.054, 0.2756, 0.3451]], "relaxed_in": "r²SCAN", "starting_structure": "a calculated one from the Open Quantum Materials Database"}, "values": {"magnetic_order": "antiferromagnetic", "kind_of_order_is_decided_in_this_method": true, "net_moment_μB_per_formula_unit": 0.0, "site_moments_μB": {"Ir": [1.19, -1.19], "O1": [0.18, -0.18], "O2": [0.15, -0.15]}, "with_spin_orbit": {"sizes_of_spin_moments_μB": {"Ir": 1.13, "O": 0.15}}, "without_it_on_the_same_k_points": {"sizes_of_spin_moments_μB": {"Ir": 1.19, "O": 0.16}}, "list_of_orders": [{"order": "the ground state's order (spins opposed in 2/3 of the Ir–Ir pairs at 6.07 Å and 2/3 at 6.33 Å)", "energy_meV_per_magnetic_atom": -28}, {"order": "spins opposed in 2/3 of the Ir–Ir pairs at 6.07 Å and 1/3 at 6.33 Å", "energy_meV_per_magnetic_atom": -26}, {"order": "spins opposed in none of the Ir–Ir pairs at 6.07 Å and all at 6.33 Å", "energy_meV_per_magnetic_atom": -15.2}, {"order": "parallel spins", "energy_meV_per_magnetic_atom": 0}]}, "ground_state": {"method": "r²SCAN", "program": "dft", "energy_above_hull_meV_per_atom": 0}, "notes_on_the_results": {"notes": ["By their coarse meshes of k-points, the list's energies can be several meV off.", "In a separate calculation of its elastic constants at 0 K, a strain lowered the structure's energy, so it came out mechanically unstable. These values are for it undistorted.", "Spins are opposed in 2/3 of the Ir–Ir pairs at 6.07 Å and in 2/3 at 6.33 Å. The spins form alternating (100) layers, 4.4 Å apart.", "This is the lowest state found from seven collinear starts. The list's distances and energies, per Ir, are from rougher runs with fewer k-points, on the structure relaxed from parallel spins. With the full k-points, and relaxed only where that promised a gain, this state lies 28 meV per Ir below parallel spins. The list leaves out the state without moments, which lies at +687.", "Without a U, the gap in r²SCAN of a compound with moments on an open d shell can be several times too narrow."]}}